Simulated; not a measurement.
{"formula": "LaLuO3", "space_group": "R-3", "property": "band gap", "method": {"name": "HSE06, without phonons or spin–orbit coupling, but for the values that name the coupling", "program": "dft", "known_error": "In our tests on crystals other than halides to which it gave 4 to 6 eV, HSE06 missed 14 measured band gaps by 0.4 eV on average, nearly always too narrow, and 28 edges of absorption by as much, either way."}, "notes": ["HSE06's band edges were sought on its k-mesh, at points where the ground state's bands lie at or near their edges, and where its own levels pointed to a narrower gap. So a place that symmetry doesn't fix is usually taken from those bands, and is only rough.", "Coordinates of k are in the reciprocal axes of the conventional cell."], "caution": "The crystal's structure or ground state is in some doubt; see the notes after the results.", "structure": {"cell": {"a": 5.89, "c": 15.474}, "sites": [["La", "6c", 0, 0, 0.1321], ["Lu", "6c", 0, 0, 0.3516], ["O", "18f", 0.0273, 0.3038, 0.2538]], "relaxed_in": "r²SCAN", "starting_structure": "a calculated one from the Open Quantum Materials Database"}, "values": {"band_gap_eV": 5.37, "gap_type": "indirect", "valence_top_at": "near k = (0.03, 0.47, 0.59)", "conduction_bottom_at": "Γ", "least_direct_gap_eV": 5.82, "least_direct_gap_at": "Γ", "band_gap_with_spin_orbit_eV": 5.28}, "measured": ["Measured on LaLuO3 (Pnma): optical gap 5.6 eV (at an unstated temperature, on a single crystal).", "Measured on LaLuO3 (perovskite, Pnma): optical gap 5.6 eV."], "ground_state": {"method": "r²SCAN", "program": "dft", "energy_above_hull_meV_per_atom": 74, "band_gap_eV": 4.31, "magnetic_order": "none"}, "notes_on_the_results": {"notes": ["The gap with spin–orbit coupling is HSE06's, less the 0.09 eV that the coupling takes from the gap in r²SCAN on this structure.", "The remaining notes are on the crystal's structure and ground state.", "The crystal lies 74 meV per atom above another structure of this formula, one from the Materials Project in space group Pnma."]}, "run_times": {"this_property": ["HSE06 single point with band energies (10 atoms, 50 k-points, bands at 5 k-points): 17 s on 16 vCPUs (AMD EPYC).", "r²SCAN+SOC single point with band energies (10 atoms, 4×4×4 k-mesh, with a search for the band edges over many further k-points): 6 s on 16 vCPUs (AMD EPYC).", "Together these used 6.1 vCPU-minutes.", "Of these, the runs added for a study of the band edges with spin–orbit coupling (methods run: r²SCAN+SOC) used 96 vCPU-seconds.", "A calculation may also rest on runs that weren't added for it."]}}